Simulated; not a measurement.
{"formula": "Ni3PtAl4", "space_group": "P4/mmm", "property": "relaxed structure and formation energy", "method": {"name": "r²SCAN", "program": "dft", "known_error": "On alloys and other crystals with few anions or none in our tests, it missed measured formation enthalpies by 0.05 eV per atom and volumes by 1.5% on average. Its competing phases and elements may have used any of our builds. Put on one zero, their energies agreed within 0.13 meV per atom in nine of ten, but about one magnetic run in fifty ended in another state."}, "notes": ["A learned potential took the relaxation's first steps, and DFT finished it. No distortion of lower symmetry was looked for, except any that an order of spins or orbitals brings, so the crystal may be unstable against one.", "The values with spin–orbit coupling rest on a further run, with no atom moved. All the others leave it out.", "The hull is built from a list of measured and predicted phases of these elements, in the same method. Most of those were relaxed by a learned potential and then loosely by DFT, which in a few left the potential's cell as it was.", "In our tests the cohesive energies of 22 transition metals missed by 0.4 eV per atom on average, and a compound carries its elements' errors in proportion.", "The states at the Fermi level are averaged over about 0.1 eV.", "A label such as Ni1 counts that element's sites, in the structure's order.", "The formation energy is relative to ferromagnetic fcc Ni, fcc Pt and fcc Al.", "The relaxed crystal is itself among the listed phases, one from the Materials Project."], "structure": {"cell": {"a": 2.899, "c": 11.819}, "sites": [["Ni", "1a", 0, 0, 0], ["Ni", "2g", 0, 0, 0.2391], ["Pt", "1b", 0, 0, 0.5], ["Al", "2h", 0.5, 0.5, 0.1198], ["Al", "2h", 0.5, 0.5, 0.3582]], "relaxed_in": "r²SCAN", "before_relaxation": {"source": "a calculated one from the Materials Project", "space_group": "P4/mmm", "cell": {"a": 2.918, "c": 11.907}, "sites": [["Ni", "1a", 0, 0, 0], ["Ni", "2g", 0, 0, 0.2373], ["Pt", "1b", 0, 0, 0.5], ["Al", "2h", 0.5, 0.5, 0.119], ["Al", "2h", 0.5, 0.5, 0.3575]]}}, "values": {"formation_energy_eV_per_atom": -0.748, "energy_above_hull_meV_per_atom": 37, "cohesive_energy_eV_per_atom": 5.0, "band_gap_eV": 0.0, "states_at_fermi_level_per_eV_per_atom": 0.39, "unenhanced_sommerfeld_coefficient_mJ_per_K2_per_mol_of_atoms": 0.91, "density_g_per_cm3": 8.01, "volume_Å3_per_atom": 12.42, "magnetic_order": "none", "formation_energy_with_spin_orbit_eV_per_atom": -0.74, "band_gap_with_spin_orbit_eV": 0.0, "states_at_fermi_level_with_spin_orbit_per_eV_per_atom": 0.39, "dimensions_of_bonding": 3, "is_polar": false, "nearest_neighbours_Å": {"Ni–Al": 2.49, "Pt–Al": 2.65}, "neighbours": {"Ni1": "8 Al at 2.49 Å and 6 Ni (2 at 2.83 and 4 at 2.90 Å)", "Ni2": "8 Al at 2.49 Å and 5 Ni (1 at 2.83 and 4 at 2.90 Å)", "Pt": "8 Al at 2.65 Å and 4 Pt at 2.90 Å", "Al1": "8 Ni at 2.49 Å and 6 Al (1 at 2.82, 1 at 2.83 and 4 at 2.90 Å)", "Al2": "4 Ni at 2.49 Å, 4 Pt at 2.65 Å and 5 Al (1 at 2.82 and 4 at 2.90 Å)"}, "shortest_distances_of_other_pairs_Å": {"Ni–Pt": 3.08}, "lowest_mixture_of_other_formulas": [{"formula": "NiAl", "space_group": "Pm-3m", "share_of_atoms": 0.75, "formation_energy_eV_per_atom": -0.676, "structure_is_from": "the Materials Project"}, {"formula": "PtAl", "space_group": "P2_13", "share_of_atoms": 0.25, "formation_energy_eV_per_atom": -1.11, "structure_is_from": "the Materials Project"}], "energy_above_that_mixture_meV_per_atom": 37}, "notes_on_the_results": {"notes": ["Another structure of this formula, one from OQMD in space group R3, lies 9 meV per atom below the crystal. That structure has a formation energy of −0.757 eV per atom and 12.7 Å³ per atom, and is listed with 8 atoms in its primitive cell. On its own mesh of k-points, that structure's gap is zero in r²SCAN.", "No lower state came from starting with parallel or opposed spins."]}, "run_times": {"relaxation_and_ground_state": ["r²SCAN single point, 7 runs (8 atoms): from 4 s (288 k-points, light settings) to 11 s (288 k-points, spin-polarised, light settings) on 4 vCPUs, summing to 52 s.", "r²SCAN single point, 2 runs (16 atoms, 144 k-points, spin-polarised, light settings): 3 s each on one H100 GPU.", "r²SCAN single point, 2 runs (16 atoms, 144 k-points, spin-polarised, light settings): 13 to 31 s each on 16 vCPUs (Intel Xeon).", "r²SCAN relaxation, 2 runs (8 atoms): 16 s (392 k-points, 7 steps) and 23 s (864 k-points, 5 steps) on 4 vCPUs (Intel Xeon 6975P-C).", "r²SCAN single point with band energies (8 atoms, 484 k-points, bands at 207 k-points): 13 s on 4 vCPUs (AMD EPYC 9R14).", "r²SCAN single point with density of states (8 atoms, 200 k-points, 1,600-point k-mesh for the density of states): 7 s on 4 vCPUs (Intel Xeon 6975P-C).", "r²SCAN+SOC single point with density of states (8 atoms, 200 k-points, 1,600-point k-mesh for the density of states): 10 s on 16 vCPUs (AMD EPYC).", "Together these used 22 vCPU-minutes and 6 s of an H100."]}}